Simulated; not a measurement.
{"formula": "Hf3MnB7", "space_group": "Cmcm", "property": "magnetocrystalline anisotropy and orbital moments", "method": {"name": "r²SCAN with spin–orbit coupling, in the projected form, by second variation, summed by tetrahedra", "program": "dft", "known_error": "On 20 ferromagnetic metals in our tests, given their measured structures and orders, it had the measured easy direction for 16 and the anisotropy constant within a factor of two for 10, but another order can reverse its sign. r²SCAN has no unique form for spins that can tilt. On 60 random magnets with small cells, in the DFT code but with smearing, older PAW data and coarser k-meshes, the spin–orbit part in its multicollinear form, which we trust less, differed from the projected form's by a median of 21%, and had the other sign for 6. In the projected form, second variation came within 10% of self-consistent runs for 56 of the 58 of those that had both."}, "notes": ["With so heavy an element, second variation can be a third off a self-consistent result.", "The anisotropy is for 0 K, and includes the dipolar energy. We haven't tested the orbital moments against measurements.", "An element's sites are numbered as they come in the structure.", "The remaining notes are on the crystal's structure and ground state.", "r²SCAN can give a metal moments that are too large, or that the real one lacks, and can choose the wrong order."], "caution": "The crystal's structure or ground state is in some doubt; see the notes after the results.", "values": {"anisotropy_constant_MJ_per_m3": 0.98, "anisotropy_energy_meV_per_magnetic_atom": 0.66, "easy_axis": "a", "hard_axis": "c", "direction_is_clear_of_the_k_point_error": true, "spin_magnetisation_T": 0.18, "orbital_moments_μB": {"spins along a": {"Mn": 0.072, "B1": 0.0}, "spins along b": {"Mn": 0.038, "B1": -0.002}}}, "structure": {"cell": {"a": 3.234, "b": 14.756, "c": 8.964}, "sites": [["Hf", "4c", 0, 0.2474, 0.25], ["Hf", "8f", 0, 0.1068, 0.5551], ["Mn", "4c", 0, 0.0488, 0.25], ["B", "4c", 0, 0.4417, 0.25], ["B", "8f", 0, 0.2733, 0.5326], ["B", "8f", 0, 0.3677, 0.6514], ["B", "8f", 0, 0.4835, 0.5931]], "relaxed_in": "r²SCAN", "starting_structure": "a calculated one from the Alexandria database"}, "ground_state": {"method": "r²SCAN", "program": "dft", "energy_above_hull_meV_per_atom": 83, "magnetic_order": "ferromagnetic", "kind_of_order_is_decided_in_this_method": false}, "notes_on_the_results": {"notes": ["Spin–orbit coupling is added to the collinear state by second variation. In r²SCAN the spin moments within atomic spheres are Mn 1.70 μB.", "The easiest direction is a. Spins along b cost 0.66 meV per magnetic atom more, and along c, the hardest, 1.36. The barrier between the first two is K = 0.98 MJ/m³, to within about 0.04 from the k-points and how they are summed.", "In meV per magnetic atom, the energy along b less that along a is made of +0.67 from spin–orbit coupling in second variation with smearing, −0.03 from removing the smearing and +0.02 from the dipolar fields between the atoms (without a sample's shape). Half the change in each element's spin–orbit energy is Hf +0.60, Mn +0.11, B +0.00. That splits what two elements cause together equally between them, and would add up to the first part if second order were exact.", "Orbital moments are means over a site's atoms, projected on orthogonalised (Löwdin) atomic orbitals, in second variation, and positive where parallel to the atom's spin.", "The anisotropy field 2|K|/M would be 13.4 T and the hardness 6.04, but no field, magnetic hardness or energy product is given as a value where μ₀M is under 0.2 T.", "The dipolar part is summed over the spin density of the run without spin–orbit coupling. It leaves out each atom's field on itself, taking an atom to be all the points that lie nearest to it.", "In its projected form, r²SCAN sees the spin density only along the direction that is being tested, so a tilt of the spins away from that direction has no exchange field.", "The finest k-mesh has 2,160 points. The directions' energies are summed on it by tetrahedra, which have no smearing but converge more slowly with the k-mesh. The density, the spin and orbital moments and the elements' shares have a Gaussian smearing of 0.1 eV. The PAW data and the cutoff, of 528 eV, are the defaults of the DFT code.", "The remaining notes are on the crystal's structure and ground state.", "The magnetic order is undecided, since the lowest states are too close to rank with confidence."]}, "run_times": {"this_property": ["r²SCAN single point (22 atoms, 270 k-points, spin-polarised): 28 s on 8 vCPUs (Intel Xeon).", "NumPy and SciPy, dipolar sum over the spin density: 7 s on 8 vCPUs (Intel Xeon).", "r²SCAN single point with force-theorem magnetic anisotropy, continued from the converged state (22 atoms, 270 k-points, 2,160-point k-mesh for the non-self-consistent bands, spin-polarised): 5.2 min on 8 vCPUs (Intel Xeon).", "Together these used 46 vCPU-minutes."]}}